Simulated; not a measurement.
{"formula": "Ti5Ru", "space_group": "P6_3/mmc", "property": "optical response and colour of a metal", "method": {"name": "r²SCAN", "program": "dft", "known_error": "In our tests on 21 metals, its reflectance near 633 nm missed the measured one by 4 percentage points in the median, but by 19 to 28 in copper, TiN and AuAl₂, and in an earlier test by 38 in VN."}, "notes": ["The spectrum is that of independent particles, without local fields or spin–orbit coupling. The free electrons' damping isn't calculated, but taken as 0.1 eV. The transitions between bands are smeared by 0.1 eV, and their lifetimes, which would smooth peaks and dips, are left out.", "A reflectance is a flat surface's at normal incidence, and the colour is that of its mirror reflection in daylight. They and ε are means over polarisations. The film is free-standing and has that mean ε, and the sunlight is AM1.5G. The sphere is far smaller than the wavelength, and a value for a range is a mean over photon energy. The dip is the lowest clear local minimum from 390 to 750 nm, and its place is only rough.", "These are the figures of the magnetic order that is given, and can change much with that order. The plasma energy and colour can be far off if the moments are false.", "The lowest plasmon is taken as the first energy at which ε₁ rises through zero with an ε₂ under 2, or under 5 if that zero is sharp. The strongest peak of energy loss can lie far higher. Over 8 eV ε₁ often grazes zero, so the plasmon can be many eV wide, and another zero could have counted. Its energy hasn't been tested against measurement."], "caution": "The crystal's structure or ground state is in some doubt; see the notes after the results.", "values": {"unscreened_plasma_energy_of_free_electrons_eV": 2.14, "polarisation_of_plasmon_and_onset": "none, as they are those of the mean ε", "lowest_plasmon_eV": 10.58, "interband_onset_eV": null, "reflectance_percent": {"450 nm": 51, "550 nm": 52, "633 nm": 56, "650 nm": 57}, "permittivity_at_633_nm": {"ε1": -2.1, "ε2": 20}, "dip_in_reflectance": {"wavelength_nm": 510, "reflectance_percent": 50}, "interband_ε2": {"0.5 eV": 84, "0.75 eV": 51, "1 eV": 59, "1.25 eV": 47, "1.5 eV": 37, "2 eV": 20, "3 eV": 19, "5 eV": 9.0}, "plasmonic_quality_−ε1/ε2_at_633_nm": 0.11, "colour_CIELAB": {"L*": 78, "a*": 3, "b*": 2, "C*": 4}, "sunlight_absorbed_by_an_opaque_piece_percent": 40, "daylight_through_a_10_nm_film_percent": 23, "width_of_hyperbolic_range_eV": 0.0, "absorption_of_a_small_sphere_in_water_um2_per_um3": {"400 to 700 nm": 13, "700 to 1350 nm": 3.7}, "mean_interband_ε2_from_800_to_2500_nm": 53}, "structure": {"cell": {"a": 5.471, "c": 7.756}, "sites": [["Ti", "4f", "1/3", "2/3", 0.069], ["Ti", "6h", 0.8291, 0.6582, 0.25], ["Ru", "2a", 0, 0, 0]], "relaxed_in": "r²SCAN", "starting_structure": "a calculated one from the Open Quantum Materials Database"}, "ground_state": {"method": "r²SCAN", "program": "dft", "energy_above_hull_meV_per_atom": 119, "magnetic_order": "ferromagnetic"}, "notes_on_the_results": {"notes": ["The free electrons' plasma energy is 2.14 eV (2.1 across c and 2.2 along c). The mean ε₁ first rises through zero at 0.57 eV, but with an ε₂ of 75 that is too damped to count as a plasmon. The lowest zero that is sharp, or has little loss, is the plasmon at 10.58 eV.", "The mean ε₂ of the transitions between bands is already over 1 at 0.3 eV, the lowest energy that is looked at, so no onset is given. A clear window, in which it stays under 1 just above the plasmon, is looked for only where the plasmon lies under 5 eV.", "At 633 nm, depending on the polarisation, it reflects 53% across c and 61% along c, a contrast of 8 points.", "The absorption of a small sphere of it in water has no strong, clear peak between 0.5 and 5 eV, but rises to 56 μm² per μm³ by 5 eV. The sphere's plasmon needs ε₁ near −3.5 and a small ε₂.", "From 2.72 eV to 3.42 eV, ε₁ is negative for one polarisation and positive for another, and that is the widest of several such stretches. But to count as hyperbolic it has to be larger in size than ε₂ in both, and no such range is 0.05 eV wide. Within that stretch it comes nearest at 3.19 eV, where ε is 3.8 + 20i across c and −4.2 + 23i along c.", "The remaining notes are on the crystal's structure and ground state.", "Another structure of this formula, one from Alexandria in space group P4/mmm, lies 62 meV per atom below the crystal.", "DFT often gives a metal weak moments that the real one lacks, so this one's may not be real."]}, "run_times": {"this_property": ["r²SCAN single point with independent-particle optics (12 atoms, 567 k-points, 198 bands, k·p interpolation between the k-points, spin-polarised): 64 s on 16 vCPUs (AMD EPYC)."]}}